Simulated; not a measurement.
{"series": "The resistance of grain boundaries in WSi2 (C11b): symmetric tilt about [001]", "what_changes": "the tilt angle, which is 0° on (100). A member keeps its usual name, which may be another description of the same boundary.", "about": "These values are gathered from the members' own records, and the series may have further members that aren't given here. A pair of members is compared in the methods that have both. The methods disagree on it if two put it in opposite orders, each by more than any stated margin, and it's otherwise too close to tell if one is within that margin. Signs are counted likewise. A percentage is null where the mean size is within the margin. Agreement between methods doesn't show that they're right.", "quantities": [{"quantity": "the specific resistance at 300 K, in fΩ m²", "methods_and_checks": ["Landauer transmission from plane-wave DFT, in r²SCAN, PBEsol, LAK (the meta-GGA of Lebeda, Aschebrock and Kümmel) and PBEsol+SOC (with spin–orbit coupling), across one flat, ordered boundary that r²SCAN relaxed from potentials' proposals. The resistance leaves out the perfect crystals' ballistic one. We found no usable measurement of the resistance of a boundary or fault in such a compound. On elemental metals' clean boundaries this method missed its lab check, as in earlier studies, since real polycrystals resisted up to several times as much."], "members": [{"member": "Σ13 (510)[001] symmetric tilt boundary, at 22.6°", "note": "In r²SCAN, PBEsol, LAK and PBEsol+SOC: a crystal has few channels. In the transmission's longer slab r²SCAN leaves a force of 0.12 eV/Å on a relaxed atom.", "r²SCAN": 7.58, "PBEsol": 7.59, "LAK": 7.48, "PBEsol+SOC": 8.46}, {"member": "Σ5 (310)[001] symmetric tilt boundary, at 36.9°", "note": "In r²SCAN, PBEsol, LAK and PBEsol+SOC: a crystal has few channels. In PBEsol and PBEsol+SOC: the program didn't reach its target for the k-points.", "r²SCAN": 8.21, "PBEsol": 8.78, "LAK": 7.42, "PBEsol+SOC": 9.45}, {"member": "Σ5 (210)[001] symmetric tilt boundary, at 53.1°", "note": "In r²SCAN, PBEsol, LAK and PBEsol+SOC: a crystal has few channels. ", "r²SCAN": 8.17, "PBEsol": 8.2, "LAK": 8.34, "PBEsol+SOC": 9.16}, {"member": "Σ17 (530)[001] symmetric tilt boundary, at 61.9°", "note": "In r²SCAN, PBEsol, LAK and PBEsol+SOC: a crystal has few channels. ", "r²SCAN": 8.56, "PBEsol": 8.15, "LAK": 9.06, "PBEsol+SOC": 8.29}], "agreement": {"margin": 0.02, "all methods": {"on_each_member's_sign": {"agree": 4, "disagree": 0}, "on_each_pair's_order": {"agree": 1, "disagree": 5}}, "PBEsol against r²SCAN": {"on_each_member's_sign": {"agree": 4, "disagree": 0}, "on_each_pair's_order": {"agree": 4, "disagree": 2}, "mean_difference": 0.05, "mean_absolute_difference_as_percent_of_the_mean_size": 3.1, "mean_absolute_difference_in_changes_between_members_as_percent_of_their_mean_size": 99.3}, "LAK against r²SCAN": {"on_each_member's_sign": {"agree": 4, "disagree": 0}, "on_each_pair's_order": {"agree": 4, "disagree": 2}, "mean_difference": -0.055, "mean_absolute_difference_as_percent_of_the_mean_size": 4.8, "mean_absolute_difference_in_changes_between_members_as_percent_of_their_mean_size": 138.9}, "PBEsol+SOC against r²SCAN": {"on_each_member's_sign": {"agree": 4, "disagree": 0}, "on_each_pair's_order": {"agree": 3, "disagree": 3}, "mean_difference": 0.71, "mean_absolute_difference_as_percent_of_the_mean_size": 10.4, "mean_absolute_difference_in_changes_between_members_as_percent_of_their_mean_size": 155.7}}}]}